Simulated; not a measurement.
{"formula": "AuSn2Se", "space_group": "R-3m", "property": "plasma frequency and Fermi velocity", "method": {"name": "r²SCAN+rVV10", "program": "The DFT code and BoltzTraP2 26.3.1", "known_error": "In our tests on 28 metals, its plasma frequencies missed the measured ones by 13% in the median and were mostly too high, most of all in the magnets Fe and FeSn, at 1.7 and 2.6 times the measured."}, "notes": ["BoltzTraP2 interpolated the bands from 264 irreducible k-points. The sums over the Fermi surface are at 300 K, without spin–orbit coupling. The plasma frequency is Drude's, unscreened. All electrons are taken to have one mean free path λ, which isn't calculated. Correlations that make electrons heavier are left out."], "values": {"plasma_frequency_eV": 6.92, "rms_fermi_velocity_1e5_m_per_s": 10.3, "resistivity_times_mean_free_path_1e-16_ohm_m2": 11.2, "lowest_plasma_frequency_eV": 6.69, "highest_plasma_frequency_eV": 7.37, "resistivity_times_mean_free_path_along_best_axis_1e-16_ohm_m2": 9.75, "resistivity_times_mean_free_path_along_worst_axis_1e-16_ohm_m2": 12.1}, "structure": {"cell": {"a": 3.92, "c": 21.503}, "sites": [["Au", "3a", 0, 0, 0], ["Sn", "6c", 0, 0, 0.2547], ["Se", "3b", 0, 0, 0.5]], "relaxed_in": "r²SCAN+rVV10", "starting_structure": "a calculated one from the Alexandria database"}, "ground_state": {"method": "r²SCAN+rVV10", "program": "dft", "energy_above_hull_meV_per_atom": 69, "magnetic_order": "none"}, "notes_on_the_results": {"notes": ["The plasma frequency is 6.69 eV in the ab plane and 7.37 along c, with a root mean square of 6.92. On their own k-mesh, these sums have 0.41 states per eV and atom at the Fermi level.", "The resistivity times λ is 12.1 × 10⁻¹⁶ Ω m² in the ab plane and 9.75 along c, with a harmonic mean of 11.2."]}, "run_times": {"this_property": ["r²SCAN+rVV10 single point with band energies, 3 runs (4 atoms, 500 k-points): from 9 s (bands at 98 k-points) to 15 s (bands at 320 k-points) on 4 vCPUs (AMD EPYC), summing to 35 s.", "BoltzTraP2, band interpolation and Boltzmann transport, 2 runs (4 atoms, 4 bands): 9 s (98 irreducible k-points) and 10 s (264 irreducible k-points) on 4 vCPUs (Intel Xeon).", "Together these used 3.6 vCPU-minutes."]}}